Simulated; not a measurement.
{"formula": "V6Ga2Al", "space_group": "P-1", "property": "orbital make-up of the electronic states", "method": {"name": "r²SCAN, with Löwdin's projections of the states", "program": "our DFT code", "known_error": "In our tests on 61 crystals, our DFT code and VASP agreed within 0.05 eV on a centre and 1 point on a share nine times in ten, but another choice of orbitals often changes a share by 10 to 60% of itself, and typically moves a centre by 0.1 eV, or by 0.3 for an early metal's d and 0.7 for a metal's p."}, "notes": ["Our DFT code projects the states on free atoms' orbitals, made orthogonal by Löwdin's method, and our own script averages over energy, so counts and shares are approximate.", "A shell's centre is the mean energy of the middle 80% of its filled states, over all its element's atoms, and its marks are the means around their 10% and 90% points. Its count includes its share of the bonds, so a formally empty shell has one too.", "Energies are from the Fermi level, and states are counted down to −17 eV. A shell may have gaps between its marks, so its centre is a mean and needn't be a level. Weight in a distant band can pull a mark far out, and the centre too.", "Densities of states are of both spins, and are converged to about 5%, except beside narrow peaks and in dips. Those at the Fermi level are averaged over about 0.1 eV, so beside a steep edge they take in its tail.", "The rest of the states lies in shells that aren't named, such as most elements' outer s, or in no orbital, as between the atoms. Most metals' empty p shells aren't projected on, so their neighbours' counts and shares take in part of that weight."], "structure": {"cell": {"a": 2.584, "b": 6.643, "c": 7.345, "alpha": 101.58, "beta": 91.91, "gamma": 93.9}, "sites": [["V", "2i", 0.2415, 0.659, 0.1055], ["V", "2i", 0.3994, 0.994, 0.6699], ["V", "2i", 0.4488, 0.3416, 0.2273], ["Ga", "2i", 0.0547, 0.313, 0.5593], ["Al", "1a", 0, 0, 0]], "relaxed_in": "r²SCAN", "starting_structure": "a calculated one from the Alexandria database"}, "values": {"filled_shells": {"V 3d": {"electrons_per_atom": 4.0, "centre_eV": -1.37, "lower_mark_eV": -3.3, "upper_mark_eV": -0.3}, "Ga 4s": {"electrons_per_atom": 1.1, "centre_eV": -7.18, "lower_mark_eV": -10.0, "upper_mark_eV": -2.9}, "Ga 4p": {"electrons_per_atom": 2.5, "centre_eV": -3.44, "lower_mark_eV": -7.6, "upper_mark_eV": -1.0}, "Al 3p": {"electrons_per_atom": 2.5, "centre_eV": -3.1, "lower_mark_eV": -6.0, "upper_mark_eV": -1.0}}, "states_at_the_fermi_level_per_eV_per_atom": 0.75, "mean_states_per_eV_per_atom_in_ranges_from_the_fermi_level": {"−1.5 to 0 eV": 1.26, "−0.3 to 0 eV": 1.02, "0 to 0.3 eV": 0.58, "0 to 1.5 eV": 0.66}, "shares_at_the_fermi_level_percent": {"V 3d": 87, "Ga 4p": 5, "Al 3p": 1, "Ga 4s": 1, "the rest": 7}, "states_at_the_fermi_level_per_eV_per_atom_of_its_element": {"V 3d": 0.97, "Ga 4s": 0.019, "Ga 4p": 0.15, "Al 3p": 0.094}}, "ground_state": {"method": "r²SCAN", "program": "our DFT code", "energy_above_hull_meV_per_atom": 79, "magnetic_order": "none"}, "notes_on_the_results": {"notes": ["Within 1.5 eV of the Fermi level the density of states, per eV and atom and averaged over about 0.1 eV, is highest (1.57) at −1.05 eV. It stays above half of that from −1.98 to −0.03 eV, which reaches beyond those 1.5 eV. Within 1.5 eV of the Fermi level it is lowest (0.48) at +0.40 eV."]}, "run_times": {"this_property": ["Our DFT code, r²SCAN single point with density of states (9 atoms, 420 k-points, 2,250-point k-mesh for the density of states): 54 s on 16 vCPUs (Intel Xeon)."]}}